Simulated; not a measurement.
{"formula": "Ag3SbSe2S2", "space_group": "C2", "property": "point defect", "of": {"defect": "Si on Sb's site"}, "method": {"name": "r²SCAN+rVV10 supercell at one k-point, searched from several starting structures in PBEsol, corrected for its size, and set against HSE06's band edges", "program": "VASP 6.6.1, with our DFT code for the band edges and the permittivity, and pydefect 0.10.1 for the correction", "known_error": "Twenty-four acceptors' levels were 0.26 eV from measured ones on average, and mostly too deep; formation energies were 0.5 eV off for Schottky and Frenkel pairs, nearly all in halides, and a like calculation of neutral oxygen vacancies was 0.8 eV off."}, "notes": ["Charges from +3 to −1 were calculated, in a supercell of 48 atoms whose images lie 10.7 Å apart. There, at one mean-value k-point, away from Γ, VASP relaxed 16 defect structures with PBEsol, and then, with r²SCAN+rVV10, the best at each charge that the defect held. A relaxation stops, often at its first step in the second functional, once it is predicted to gain under 4 meV more in the first or 8 meV in the second, and that gain is counted. One that runs out of steps may have up to 50 meV left. The size correction (after Kumagai and Oba) uses a static permittivity of 10.7 to 14.6 by axis.", "The remaining notes are on the crystal's structure and ground state.", "r²SCAN+rVV10 puts Cu's and Ag's filled d levels too high, so such a compound's gap is typically 0.6 to 1.1 eV too narrow, and can close."], "caution": "Some of these results are doubtful; see the notes after them.", "structure": {"cell": {"a": 12.639, "b": 5.698, "c": 6.149, "beta": 118.61}, "sites": [["Ag", "2a", 0, 0, 0], ["Ag", "4c", 0.2191, 0.3434, 0.2694], ["Sb", "2b", 0, 0.4438, 0.5], ["Se", "4c", 0.1435, 0.169, 0.8354], ["S", "4c", 0.1099, 0.6717, 0.3511]], "relaxed_in": "r²SCAN+rVV10", "starting_structure": "a calculated one from the Open Quantum Materials Database"}, "values": {"host_band_gap_eV": 1.08, "stable_charges": [0, -1], "further_charges_may_be_stable": true, "transition_levels": [{"charges": "0/-1", "above_valence_band_eV": null, "below_conduction_band_eV": null}], "formation_energy_with_fermi_level_at_valence_band_top_eV": {"+2": 1.65, "+1": 1.27, "0": null, "-1": 1.13}, "formation_energy_with_fermi_level_in_mid_gap_eV": 0.59, "growth_for_these_energies": {"favours_the_defect": "most", "chemical_potentials_from_elements_at_0_K_eV": {"Si": -2.35, "Sb": -0.66}, "in_equilibrium_with": ["the phases into which the crystal would decompose, in its place", "solid AgSe₂ (structure by analogy)", "solid AgSbSe₂ (structure by analogy)", "solid Ag₂Se from the Materials Project", "solid AgSbS₂ from the Materials Project", "solid Ag₈SiS₆ from the Materials Project"]}, "unpaired_electrons": {"0": 1, "-1": 0}}, "ground_state": {"method": "r²SCAN+rVV10", "program": "our DFT code", "energy_above_hull_meV_per_atom": 42, "magnetic_order": "none"}, "notes_on_the_results": {"notes": ["Aligned by the mean electrostatic potential, HSE06's valence-band top lies 0.38 eV below r²SCAN+rVV10's, and its conduction-band bottom 0.17 eV above r²SCAN+rVV10's, whose gap is 0.53 eV with the supercell's settings. These values leave out spin–orbit coupling, which hardly changes the ground state's gap. Unless it is said below, a deep level stays put while those edges move, so its depth changes by that edge's shift.", "It isn't clear whether one of its orbitals shifts with a band edge from r²SCAN to HSE06, which leaves its acceptor level (between 0.05 and 0.43 eV above the valence-band top) unsettled.", "At a charge of −1, it has 2 S at 2.13 Å and 2 Se at 2.31 Å, where Sb had 2 S at 2.38 Å and 2 Se at 2.53 Å. At a charge of 0, with one unpaired electron and 42% of the atoms' spin on three Se and two Ag, it has 2 S at 2.12 Å and 2 Se at 2.30 Å, where Sb had 2 S at 2.38 Å and 2 Se at 2.53 Å.", "These energies put the crystal 42 meV per atom above its competing phases of other formulas, so it is taken as level with them, which narrows the chemical potentials' range or fixes them.", "At a charge of 0 the defect can capture an electron from the conduction-band bottom, which frees 0.65 eV. Its luminescence isn't settled, since its level (0/−1) turns on whether one of its orbitals moves with a band edge, which is in doubt, so these numbers are only for information. The atoms then move, by 11.1 amu^½ Å in mass-weighted distance, and give 0.15 eV to phonons, so the emission peaks at 0.51 eV. Of that relaxation, 0.05 eV is the correction for the cell's size, mostly for the ions' polarisation beyond it. The motion and its forces are only those within the cell. By the forces that set off that motion, the phonons' mean energy is 14 meV, and so the Huang–Rhys factor is 11. That makes the band 0.11 eV wide at half its height in the cold, and 0.21 eV at 300 K. The two states' parabolas cross 0.44 eV up, which is the classical barrier to capture without light. Any error in HSE06's gap passes into these energies.", "These numbers aren't settled, and are only for information. With the Fermi level at the valence-band top, the formation energy came out at 0.70 eV at a charge of 0. Counted from the valence-band top, the runs put the level (0/−1) at 0.43 eV.", "At a charge of +2 and +1, where it isn't stable, the last carriers may be the band's own, which only so small a cell holds near the defect. Only the nearest neighbours are listed, so longer bonds may be left out.", "The remaining notes are on the crystal's structure and ground state.", "The crystal's relaxation moved far from the starting structure."]}, "run_times": {"this_property": ["Our DFT code, r²SCAN single point, 2 runs (8 atoms): 22 s (200 k-points) and 46 s (48 k-points) on 4 vCPUs.", "Our DFT code, r²SCAN single point with band energies (8 atoms, 120 k-points, bands at 172 k-points): 19 s on 16 vCPUs (AMD EPYC).", "Our DFT code, r²SCAN single point with band energies (8 atoms, 120 k-points, bands at 5 k-points): 25 s on 4 vCPUs (AMD EPYC).", "Our DFT code, HSE06 single point with band energies (8 atoms, 75 k-points, bands at 2 k-points): 96 s on 16 vCPUs (AMD EPYC).", "Our DFT code, r²SCAN single point with band energies (8 atoms, 5×5×5 k-mesh, bands at 4 k-points): 16 s on 4 vCPUs (AMD EPYC).", "Our DFT code, r²SCAN DFPT Γ-point phonons, permittivity and Born charges with their ground state (8 atoms, 200 k-points, further k-points of its own for the field's response): 2.3 min on 16 vCPUs (AMD EPYC).", "pydefect, finite-size charge corrections, 20 runs: 2 to 4 s each on 4 vCPUs (AMD EPYC), summing to 55 s.", "Its runs, timed or not, include those on the perfect crystal, and any on an element, but not those behind its hull of competing phases."]}}